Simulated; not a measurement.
{"formula": "Zr2ZnAl3", "space_group": "R-3m", "property": "optical response and colour of a metal", "method": {"name": "r²SCAN", "program": "dft", "known_error": "In our tests on 21 metals, its reflectance near 633 nm missed the measured one by 4 percentage points in the median, but by 19 to 28 in copper, TiN and AuAl₂, and in an earlier test by 38 in VN."}, "notes": ["The spectrum is that of independent particles, without local fields or spin–orbit coupling. The free electrons' damping isn't calculated, but taken as 0.1 eV. The transitions between bands are smeared by 0.1 eV, and their lifetimes, which would smooth peaks and dips, are left out.", "A reflectance is a flat surface's at normal incidence, and the colour is that of its mirror reflection in daylight. They and ε are means over polarisations. The film is free-standing and has that mean ε, and the sunlight is AM1.5G. The sphere is far smaller than the wavelength, and a value for a range is a mean over photon energy.", "The lowest plasmon is taken as the first energy at which ε₁ rises through zero with an ε₂ under 2, or under 5 if that zero is sharp. The strongest peak of energy loss can lie far higher. Over 8 eV ε₁ often grazes zero, so the plasmon can be many eV wide, and another zero could have counted. Its energy hasn't been tested against measurement."], "structure": {"cell": {"a": 5.307, "c": 12.748}, "sites": [["Zr", "6c", 0, 0, 0.3756], ["Zn", "3a", 0, 0, 0], ["Al", "9d", 0.5, 0, 0.5]], "relaxed_in": "r²SCAN", "starting_structure": "a calculated one from the Materials Project"}, "values": {"unscreened_plasma_energy_of_free_electrons_eV": 2.82, "least_unscreened_plasma_energy_over_polarisations_eV": 2.71, "polarisation_of_plasmon_and_onset": "none, as they are those of the mean ε", "lowest_plasmon_eV": 16.28, "interband_onset_eV": null, "reflectance_percent": {"450 nm": 53, "550 nm": 54, "633 nm": 56, "650 nm": 55}, "permittivity_at_633_nm": {"ε1": 7.8, "ε2": 28}, "interband_ε2": {"0.5 eV": 43, "0.75 eV": 33, "1 eV": 31, "1.25 eV": 29, "1.5 eV": 28, "2 eV": 29, "3 eV": 17, "5 eV": 12}, "colour_CIELAB": {"L*": 79, "a*": 1, "b*": 2, "C*": 2}, "sunlight_absorbed_by_an_opaque_piece_percent": 45, "daylight_through_a_10_nm_film_percent": 19, "width_of_hyperbolic_range_eV": 0.0, "absorption_of_a_small_sphere_in_water_um2_per_um3": {"400 to 700 nm": 12, "700 to 1350 nm": 4.1}, "mean_interband_ε2_from_800_to_2500_nm": 32}, "ground_state": {"method": "r²SCAN", "program": "dft", "energy_above_hull_meV_per_atom": 0, "magnetic_order": "none"}, "notes_on_the_results": {"notes": ["The free electrons' plasma energy is 2.82 eV (2.9 across c and 2.7 along c). The mean ε₁ first rises through zero at 0.52 eV, but with an ε₂ of 47 that is too damped to count as a plasmon. The lowest zero that is sharp, or has little loss, is the plasmon at 16.28 eV.", "The mean ε₂ of the transitions between bands is already over 1 at 0.3 eV, the lowest energy that is looked at, so no onset is given. A clear window, in which it stays under 1 just above the plasmon, is looked for only where the plasmon lies under 5 eV.", "At 633 nm, depending on the polarisation, it reflects 54% across c and 59% along c, a contrast of 6 points by the unrounded values.", "The absorption of a small sphere of it in water has no strong, clear peak between 0.5 and 5 eV, but rises to 43 μm² per μm³ by 5 eV. The sphere's plasmon needs ε₁ near −3.5 and a small ε₂.", "From 3.79 eV to 4.39 eV, ε₁ is negative for one polarisation and positive for another, and that is the widest of several such stretches. But to count as hyperbolic it has to be larger in size than ε₂ in both, and no such range is 0.05 eV wide. Within that stretch it comes nearest at 4.07 eV, where ε is −1.1 + 13i across c and 1.1 + 13i along c."]}, "run_times": {"this_property": ["r²SCAN single point with independent-particle optics (6 atoms, 676 k-points, 42 empty bands, k·p interpolation between the k-points): 12 min on 4 vCPUs (AMD EPYC)."]}}